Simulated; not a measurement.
{"formula": "CdZn4S5", "space_group": "P3m1", "property": "point defect", "of": {"defect": "Al on Zn's site", "site": ["Zn", "1b", "1/3", "2/3", 0.6998]}, "method": {"name": "r²SCAN supercell at one k-point, searched from several starting structures in PBEsol, corrected for its size, and set against HSE06's band edges", "program": "VASP 6.6.1, with our DFT code for the band edges and the permittivity, and pydefect 0.10.1 for the correction"}, "notes": ["The remaining notes are on the crystal's structure and ground state.", "The gap in r²SCAN is typically 20 to 30% too narrow, by our tests."], "caution": "Some of these results are doubtful; see the notes after them.", "structure": {"cell": {"a": 3.864, "c": 31.972}, "sites": [["Cd", "1a", 0, 0, 0], ["Cd", "1a", 0, 0, 0.2094], ["Zn", "1a", 0, 0, 0.4092], ["Zn", "1a", 0, 0, 0.6029], ["Zn", "1a", 0, 0, 0.7966], ["Zn", "1b", "1/3", "2/3", 0.1027], ["Zn", "1b", "1/3", "2/3", 0.3123], ["Zn", "1b", "1/3", "2/3", 0.506], ["Zn", "1b", "1/3", "2/3", 0.6998], ["Zn", "1b", "1/3", "2/3", 0.8932], ["S", "1a", 0, 0, 0.0791], ["S", "1a", 0, 0, 0.2885], ["S", "1a", 0, 0, 0.4822], ["S", "1a", 0, 0, 0.676], ["S", "1a", 0, 0, 0.8697], ["S", "1b", "1/3", "2/3", 0.1754], ["S", "1b", "1/3", "2/3", 0.3854], ["S", "1b", "1/3", "2/3", 0.5791], ["S", "1b", "1/3", "2/3", 0.7728], ["S", "1b", "1/3", "2/3", 0.9659]], "relaxed_in": "r²SCAN", "starting_structure": "a calculated one from the Materials Project"}, "values": {"host_band_gap_eV": 2.56, "stable_charges": [1, 0], "transition_levels": [{"charges": "+1/0", "above_valence_band_eV": 2.52, "below_conduction_band_eV": 0.05, "kind": "shallow donor"}], "formation_energy_with_fermi_level_at_valence_band_top_eV": {"+1": -1.47, "0": 1.05}, "formation_energy_with_fermi_level_in_mid_gap_eV": -0.18, "growth_for_these_energies": {"favours_the_defect": "most", "chemical_potentials_from_elements_at_0_K_eV": {"Al": -0.82, "Zn": -0.34}, "in_equilibrium_with": ["the phases into which the crystal would decompose, in its place", "elemental Cd", "solid CdS from the Materials Project", "solid ZnS from the Materials Project", "solid CdAl₂S₄ from the Materials Project"]}}, "ground_state": {"method": "r²SCAN", "program": "our DFT code", "energy_above_hull_meV_per_atom": 23, "magnetic_order": "none"}, "notes_on_the_results": {"notes": ["Charges from +1 to −1 were calculated, in a supercell of 180 atoms whose images lie 11.6 Å apart. There, at one mean-value k-point, away from Γ, VASP relaxed ten defect structures with PBEsol, and then, with r²SCAN, the best at each charge that the defect held. A relaxation stops, often at its first step in the second functional, once it is predicted to gain under 4 meV more in the first or 8 meV in the second, and that gain is counted. One that runs out of steps may have up to 50 meV left. The size correction (after Kumagai and Oba) uses a static permittivity of 8.5 to 8.8 by axis. Of three sites it is on the one that is lowest at a charge of +1, by 0.01 and 0.05 eV in PBEsol. Its other charges were started only there, and on another site its levels may differ. Of the eight sites that Zn has, only three were calculated.", "Aligned by the mean electrostatic potential, HSE06's valence-band top lies 0.41 eV below r²SCAN's, and its conduction-band bottom 0.21 eV above r²SCAN's, whose gap is 1.95 eV with the supercell's settings. Unless it is said below, a deep level stays put while those edges move, so its depth changes by that edge's shift.", "The level (+1/0) is shallow: no deeper state of its electron was found by a search that began in PBEsol, and a hydrogen-like model with a calculated band mass of 0.25 free-electron masses binds it by roughly 0.046 eV.", "At a charge of +1, it has 4 S at 2.28 Å, where Zn had 4 S at 2.35 Å.", "These energies put the crystal 23 meV per atom above its competing phases of other formulas, which is within the functional's error, so it is taken as level with them, which narrows the chemical potentials' range or fixes them.", "At a charge of −1 the extra electrons spread widely from each of the search's usual starting structures that settled in PBEsol, whose conduction band lies too low. So three distorted starting structures were relaxed again at a k-point where that band lies 0.65 eV higher. None gave a settled structure with those electrons localised in the gap. A DX centre isn't ruled out.", "With the Fermi level less than 1.47 eV above the valence-band top its energy is below zero, so it would form until it had pushed the Fermi level back.", "Only the nearest neighbours are listed, so longer bonds may be left out. HSE06 often makes so wide a gap too narrow, by a few tenths of an eV or, in the widest, by over 2 eV, so levels may lie further from one edge or both than is given, and one just inside the true gap may be missed. The edges' error also passes into the formation energies of charged states, and of those with a shallow or localised carrier."], "on_the_method": {"known_error": "Twenty donors' levels were 0.15 eV from measured ones on average, but the seven deeper than 0.1 eV were 0.4 off and the worst 1.4; formation energies were 0.5 eV off for Schottky and Frenkel pairs, nearly all in halides, and a like calculation of neutral oxygen vacancies was 0.8 eV off."}}, "run_times": {"this_property": ["Our DFT code, r²SCAN single point (20 atoms, 36 k-points): 11 s on 4 vCPUs (Intel Xeon 6975P-C).", "Our DFT code, HSE06 single point (20 atoms, 36 k-points): 73 s on 16 vCPUs (AMD EPYC).", "Our DFT code, r²SCAN single point with band energies (20 atoms, 64 k-points, bands at 4 k-points): 19 s on 4 vCPUs (AMD EPYC).", "Our DFT code, r²SCAN DFPT Γ-point phonons, permittivity and Born charges with their ground state (20 atoms, 49 k-points, further k-points of its own for the field's response): 2.2 min on 16 vCPUs (AMD EPYC).", "pydefect, finite-size charge corrections, 10 runs: 3 to 8 s each on 4 vCPUs, summing to 35 s.", "Its runs, timed or not, include those on the perfect crystal, and any on an element, but not those behind its hull of competing phases."]}}